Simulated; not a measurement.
{"step": "CH2C(CH2)CH2O* → tmm* + O*", "abbreviations": {"tmm": "trimethylenemethane, C4H6"}, "face": "Ru(10-11)", "about": "Part of a network of reactions for the thermal atomic layer deposition of Ru on itself. The slab was cut from the crystal at rev-vdW-DF2's lattice (a = 2.711, c = 4.276 Å), and is 6.5 Å thick, with its lowest 50% of atoms held. In rev-vdW-DF2 its surface energy is 10% above that of the lowest face that was tried, (0001). In rev-vdW-DF2's tests of this slab with Cl, CO and an adatom, a finer k-mesh than the energies' moved an energy of adsorption by up to 0.02 eV (1.0%), a wider cell (where the site was the same) by 0.008 eV (0.4%), and more held layers by 0.09 eV (4.8%), where the percentages are of those energies' mean size.", "method": "Plane-wave PAW DFT in our DFT code. rev-vdW-DF2 made the structures and vibrations, from starts that learned potentials proposed, and r²SCAN+rVV10, optB88-vdW and RPBE are single points on those structures. optB88-vdW is close kin to rev-vdW-DF2, so their agreement shows little, and RPBE has no dispersion, so it binds large fragments too weakly. A star marks what is adsorbed. Each fragment is alone in its cell on a clean face, where a film that grows is crowded and rough. Energies are electronic, with no zero-point energy unless they say so. The slab is Ru56, with its lowest 28 atoms held, in a cell of 0.93 nm² by 22.5 Å, with a dipole correction. Its k-mesh is 2×2 shifted for structures and 3×3 for energies, which are extrapolated from a Gaussian smearing of 0.2 eV. Each energy had a search for lower electronic states. rev-vdW-DF2's also tested for a magnet, and the other methods have spin only where it found one. Wavenumbers are with the slab held still, so by the reduced mass the stretch of a bond to one of its atoms is too low, by up to about half where that atom is much the lighter. Reactants and products are each at their lowest found, and apart, from runs that aren't among those timed here. Atoms count as bonded within 1.22 times the sum of their covalent radii plus 0.1 Å, and hollows of different stacking aren't told apart.", "search": "The learned potential PET-MAD began 18 scans and 40 guesses with the bonds half made, and refined the lowest, which it also tried at 24 other places. Another learned potential climbed from 32 copies of the lowest tops. DFT tried 4 of the lowest paths, and a lower one may exist. Moves between sites and conformers are taken to be faster than the step. One calculator jumped between all these structures, which is the likely cause of any warning on its trajectory's energy.", "known_errors": ["Against 15 barriers of small molecules on Ru, Rh, Ir and NiAl, derived from measurements (three are those of functionals that match molecular beams, one of them RPBE), the mean absolute error was 0.41 eV (46% of the mean size) in rev-vdW-DF2, 0.50 (55%) in r²SCAN+rVV10, 0.35 (39%) in optB88-vdW and 0.16 (18%) in RPBE. On average rev-vdW-DF2 put the 7 from the gas 0.56 eV (77%) too low, the 5 splittings on the surface 0.29 eV (31%) too low and the 3 recombinations 0.28 eV (22%) too high. In rev-vdW-DF2, 29 differences between them of over 0.2 eV (0.87 on average) were 58% off, and 86% had the right sign. So rev-vdW-DF2 missed our pass mark (0.2 eV and 25%, with differences under 50% off and 85% right in sign). RPBE met it. Trends between faces are barely tested. No measured case had a halogen, a precursor or a large ligand, or was on Mo or a silicide.", "A random 162 steps were searched again on PET-MAD alone, about three times as hard and from another seed. In rev-vdW-DF2 its top was over 0.1 eV lower (about 14% of a typical barrier) in 24, and that much higher in 11. Only 10 of the lower ones were converged saddles that lead to the products, and those were at most 0.5 eV lower.", "As a test of the program alone, VASP made r²SCAN+rVV10 single points on the same structures for 1099 steps of smaller fragments without spin. Its barriers differed from our DFT code's by a mean 0.004 eV (0.6% of their mean size), and by at most 0.03."], "outcome": "The top is a saddle that was converged on DFT's forces, with a negative curvature along its mode. DFT relaxations from its two sides gave the structures before and after it. Those could stop at 0.05 eV/Å, so either may be a shelf and no true minimum.", "top_above_the_reactants_eV": {"rev-vdW-DF2": 0.62, "r²SCAN+rVV10": 0.73, "optB88-vdW": 0.58, "RPBE": 0.57, "range": "0.16 eV, 26% of their mean size (0.15 eV without RPBE)"}, "reaction_energy_eV": {"rev-vdW-DF2": -1.08, "r²SCAN+rVV10": -1.1, "optB88-vdW": -1.1, "RPBE": -1.11, "range": "0.03 eV, 3% of their mean size (0.02 eV without RPBE)", "signs": "agree"}, "rates": {"about": "By transition-state theory, at kT/h over the highest in free energy of the top and the two sides, with no tunnelling, diffusion or count of equivalent paths. Where two fragments meet, a constant is per site, and is to be multiplied by both coverages. The adsorbate's atoms vibrate harmonically on a rigid slab, with imaginary modes and those under 50 cm⁻¹ raised to that, which understates the entropy of what is loosely bound.", "°C": [200, 300, 400], "forward": {"rev-vdW-DF2_zero_point_change_to_the_top_eV": -0.09, "rev-vdW-DF2_prefactor_over_the_top_at_300_°C_per_s": "1.7e+13", "log10_rate_constant_per_s": {"rev-vdW-DF2": [7.5, 8.6, 9.3], "r²SCAN+rVV10": [6.3, 7.6, 8.5], "optB88-vdW": [7.9, 8.9, 9.6], "RPBE": [8.0, 9.0, 9.7], "range": [1.7, 1.4, 1.2], "range_without_RPBE": [1.6, 1.3, 1.1]}}, "backward": {"rev-vdW-DF2_zero_point_change_to_the_top_eV": -0.02, "rev-vdW-DF2_prefactor_over_the_top_at_300_°C_per_s": "1.1e+13", "log10_rate_constant_per_s": {"rev-vdW-DF2": [-4.9, -1.7, 0.5], "r²SCAN+rVV10": [-6.3, -2.9, -0.5], "optB88-vdW": [-4.6, -1.5, 0.7], "RPBE": [-4.7, -1.6, 0.6], "range": [1.7, 1.4, 1.2], "range_without_RPBE": [1.7, 1.4, 1.2]}}}, "in_rev-vdW-DF2": {"apart": {"CH2C(CH2)CH2O*": "C to 1 Ru (×2); C to 2 Ru; H to 1 Ru; O to 2 Ru", "tmm*": "C to 1 Ru; C to 2 Ru (×3)", "O*": "O to 3 Ru"}, "along_the_path": {"before": {"eV_against_the_top_on_the_structures_mesh": -0.55, "parting_C8–O11_Å": 1.45, "bonded": "C to 3 Ru; C to 1 Ru (×2); O to 2 Ru"}, "top": {"eV_against_the_top_on_the_structures_mesh": 0.0, "parting_C8–O11_Å": 1.93, "bonded": "C to 3 Ru; C to 1 Ru (×2); O to 3 Ru"}, "after": {"eV_against_the_top_on_the_structures_mesh": -1.69, "parting_C8–O11_Å": 3.32, "bonded": "C to 1 Ru (×3); C to 2 Ru; O to 3 Ru"}}, "at_the_top": {"bonds_to_the_slab_Å": {"C1–Ru(s)": [2.3, 2.32, 2.45], "C4–Ru(s)": [2.22], "C5–Ru(s)": [2.15], "O11–Ru(s)": [2.02, 2.04, 2.32]}, "own_bonds_Å": {"C1–C4": 1.49, "C4–C5": 1.48, "C4–C8": 1.43}, "bader_charge_e": -1.07, "bader_charges_e": {"C1": -0.29, "C4": -0.09, "C5": -0.17, "C8": 0.12, "O11": -0.84}, "work_function_eV": {"clean": 5.2, "with_it": 4.37}, "d_band_centre_of_the_bonded_atoms_when_clean_eV": -1.38, "largest_move_of_a_slab_atom_Å": 0.14, "wavenumbers_cm-1": "464i 106 123 154 262 302 322 353 430 443 472 552 557 590 784 800 934 961 993 1005 1019 1054 1219 1276 1290 1370 1422 2667 2744 2905 2986 3037 3127", "structure_Å": "C1 0.00 0.00 1.61; H2 1.02 -0.07 2.08; H3 -0.56 -0.93 1.90; C4 -0.73 1.25 1.97; C5 -2.21 1.19 2.03; H6 -2.65 2.04 2.57; H7 -2.57 0.23 2.44; C8 -0.03 2.34 2.58; H9 -0.62 3.06 3.15; H10 0.98 2.16 2.95; O11 0.63 3.68 1.36; Ru(s) -0.59 1.23 -0.24; Ru(s) -0.57 -1.51 -0.24; Ru(s) 1.70 -0.14 0.03; Ru(s) -3.22 1.24 0.13; Ru(s) -0.56 3.93 -0.28; Ru(s) 1.70 2.65 -0.01; Ru(s) 1.64 5.31 0.03"}}, "run_times": ["a search for a fragment's poses with the learned potential PET-MAD (67 atoms): 340 s on 16 vCPUs (AMD EPYC).", "a search for a step's saddles with the learned potential PET-MAD (67 atoms): 683 s on 16 vCPUs (AMD EPYC).", "rev-vdW-DF2 search for a saddle and its ends in our DFT code, with the learned potential PET-MAD choosing the steps, 2 runs (67 atoms): 516 to 869 s each on 16 vCPUs (AMD EPYC, Intel Xeon).", "rev-vdW-DF2 relaxation of a slab in our DFT code (56 atoms): 27 s on 16 vCPUs (AMD EPYC).", "rev-vdW-DF2 single point on a slab in our DFT code, with a search for lower electronic states, 3 runs (56 to 67 atoms): 19 to 323 s each on 16 vCPUs (AMD EPYC, Intel Xeon).", "r²SCAN+rVV10 single point on a slab in our DFT code, with a search for lower electronic states, 2 runs (56 to 67 atoms): 134 to 182 s each on 16 vCPUs (AMD EPYC, Intel Xeon).", "optB88-vdW single point on a slab in our DFT code, with a search for lower electronic states, 2 runs (56 to 67 atoms): 38 to 45 s each on 16 vCPUs (AMD EPYC).", "RPBE single point on a slab in our DFT code, with a search for lower electronic states, 2 runs (56 to 67 atoms): 65 to 110 s each on 16 vCPUs (Intel Xeon).", "searches for saddles and their ends with a learned potential, and not DFT (67 atoms): 14 s on one shared H100.", "rev-vdW-DF2 force constants of an adsorbate by finite differences in our DFT code, 2 runs (67 atoms): 456 to 614 s each on 16 vCPUs (AMD EPYC, Intel Xeon)."]}